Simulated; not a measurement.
{"material": "amorphous Hf₀.₇Si₀.₃O₂ on 4H-SiC", "family": "amorphous insulators on GaN and silicon carbide", "design": {"channel": "4H-SiC", "host": "Hf", "guest": "Si", "share": 0.3, "nitrogen": 0}, "what": "one periodic stack of amorphous Hf₀.₇Si₀.₃O₂ and 4H-SiC(0001), with two interfaces", "formula": "Hf23C120H24O78Si130", "method": "Quenched from the melt with the learned potential PET-MAD, and partly relaxed in r²SCAN with the channel's inner planes held. The barriers use this stack's line-up, HSE06 edges for the channel, and dielectric-dependent PBE0 edges for the vibrating glass. The channel is two mirrored halves, whose backs are capped with hydrogen and face each other across a gap.", "check_against_measurements": {"summary": "Barriers for holes were compared with 18 photoemission values from three groups, mostly of simple oxides on GaN. A change of insulator within one group's values was 0.63 eV off, against 1.03 eV for predicting no change, but among the metal oxides alone it was hardly better than predicting no change. Barriers for electrons failed the same check (1.6 eV off, no better than no change), and oxynitrides, the interface's own dipole and the other properties are unchecked.", "properties": {"barrier for holes": {"bar": "missed, with an error in a change of 0.63 eV, where 0.5 was allowed and predicting no change gives 1.03", "least_change_taken_as_resolved": "0.65 eV"}}, "failed": {"barrier for electrons": "an error in a change of 1.63 eV, against a bar of 0.50 and 1.60 for predicting no change"}}, "known_limit": "Against 12 measured cases on GaN and SiC, ten of this method's conduction edges were within about 0.8 eV, as often high as low. MgO's was about 3 eV too low, and that of an oxide of Al and Ti 1.5 eV too high. So a change in the barrier for electrons between insulators was no better than predicting none.", "caveats": ["By our own rule, a cell is partly crystallised if its cations' strongest Bragg peak is over half a perfect crystal's. Glassy ones have 0.15 to 0.4 of it, and some lie between.", "The hybrid's gaps of these glasses can miss those of real films by about 2 eV either way. Silica's is 9.9 eV against a measured 8.9 (Afanas'ev and Stesmans, 2000), and MgO's barriers on GaN are 2.3 eV for holes and 0.1 for electrons, against a measured 1.2 and 2.8 (Supardan and colleagues, 2019)."], "against_photoemission": "This very pair wasn't compared. In the check's HfO₂ on 4H-SiC, the insulator's conduction edge over the channel's valence edge is 0.23 eV above one group's measured value, and the barrier for holes is 0.57 eV above one group's measured value. This design may miss by another amount.", "quench_ps": 13.8, "partly_crystallised": false, "strongest_bragg_peak_of_the_cations": 0.254, "barriers_ev": {"electrons": 1.282, "holes": 2.483}, "r2scan_gap_at_one_k_point_ev": 3.114, "largest_force_left_ev_angstrom": 0.147, "structure_from_learned_potential": {"lattice_angstrom": [[9.228, 5.328, 0.0], [-9.228, 5.328, 0.0], [0.0, 0.0, 46.027]], "sites_fractional": [["Si", 0.9992, 0.4991, 0.5966], ["Si", 0.1643, 0.8341, 0.5956], ["Si", 0.9982, 0.9989, 0.5957], ["Si", 0.1658, 0.334, 0.5956], ["Si", 0.3327, 0.6677, 0.5941], ["Si", 0.3305, 0.1657, 0.5955], ["Si", 0.4992, 0.5055, 0.5965], ["Si", 0.6655, 0.8348, 0.5947], ["Si", 0.4969, 0.999, 0.5943], ["Si", 0.6689, 0.3355, 0.5953], ["Si", 0.8331, 0.668, 0.5959], ["Si", 0.8378, 0.1698, 0.5942], ["C", 0.1647, 0.6669, 0.5827], ["C", 0.3314, 0.9995, 0.5813], ["C", 0.1649, 0.1669, 0.5821], ["C", 0.3325, 0.5001, 0.5815], ["C", 0.4994, 0.8347, 0.5808], ["C", 0.4998, 0.3363, 0.5835], ["C", 0.6672, 0.668, 0.5819], ["C", 0.8326, 0.0005, 0.5818], ["C", 0.6664, 0.1667, 0.5819], ["C", 0.8345, 0.5021, 0.5821], ["C", 0.9988, 0.8328, 0.5817], ["C", 0.0014, 0.3362, 0.5812], ["Si", 0.1659, 0.6665, 0.5411], ["Si", 0.3327, 0.9997, 0.5406], ["Si", 0.1662, 0.1666, 0.541], ["Si", 0.3332, 0.4997, 0.5407], ["Si", 0.5, 0.8337, 0.5403], ["Si", 0.4999, 0.3343, 0.5414], ["Si", 0.6668, 0.6667, 0.5408], ["Si", 0.8331, 0.9999, 0.5407], ["Si", 0.6666, 0.1667, 0.5407], ["Si", 0.8338, 0.5006, 0.541], ["Si", 0.9997, 0.8331, 0.5408], ["Si", 0.0004, 0.3342, 0.5406], ["C", 0.1667, 0.5, 0.5271], ["C", 0.3333, 0.8333, 0.5271], ["C", 0.1667, 1.0, 0.5271], ["C", 0.3333, 0.3333, 0.5271], ["C", 0.5, 0.6667, 0.5271], ["C", 0.5, 0.1667, 0.5271], ["C", 0.6667, 0.5, 0.5271], ["C", 0.8333, 0.8333, 0.5271], ["C", 0.6667, 1.0, 0.5271], ["C", 0.8333, 0.3333, 0.5271], ["C", 0.0, 0.6667, 0.5271], ["C", 0.0, 0.1667, 0.5271], ["Si", 0.1667, 0.5, 0.486], ["Si", 0.3333, 0.8333, 0.486], ["Si", 0.1667, 1.0, 0.486], ["Si", 0.3333, 0.3333, 0.486], ["Si", 0.5, 0.6667, 0.486], ["Si", 0.5, 0.1667, 0.486], ["Si", 0.6667, 0.5, 0.486], ["Si", 0.8333, 0.8333, 0.486], ["Si", 0.6667, 1.0, 0.486], ["Si", 0.8333, 0.3333, 0.486], ["Si", 0.0, 0.6667, 0.486], ["Si", 0.0, 0.1667, 0.486], ["C", 0.1667, 0.6667, 0.4723], ["C", 0.3333, 0.0, 0.4723], ["C", 0.1667, 0.1667, 0.4723], ["C", 0.3333, 0.5, 0.4723], ["C", 0.5, 0.8333, 0.4723], ["C", 0.5, 0.3333, 0.4723], ["C", 0.6667, 0.6667, 0.4723], ["C", 0.8333, 0.0, 0.4723], ["C", 0.6667, 0.1667, 0.4723], ["C", 0.8333, 0.5, 0.4723], ["C", 0.0, 0.8333, 0.4723], ["C", 0.0, 0.3333, 0.4723], ["Si", 0.1667, 0.6667, 0.4313], ["Si", 0.3333, 0.0, 0.4313], ["Si", 0.1667, 0.1667, 0.4313], ["Si", 0.3333, 0.5, 0.4313], ["Si", 0.5, 0.8333, 0.4313], ["Si", 0.5, 0.3333, 0.4313], ["Si", 0.6667, 0.6667, 0.4313], ["Si", 0.8333, 0.0, 0.4313], ["Si", 0.6667, 0.1667, 0.4313], ["Si", 0.8333, 0.5, 0.4313], ["Si", 0.0, 0.8333, 0.4313], ["Si", 0.0, 0.3333, 0.4313], ["C", 1.0, 0.5, 0.4177], ["C", 0.1667, 0.8333, 0.4177], ["C", 0.0, 0.0, 0.4177], ["C", 0.1667, 0.3333, 0.4177], ["C", 0.3333, 0.6667, 0.4177], ["C", 0.3333, 0.1667, 0.4177], ["C", 0.5, 0.5, 0.4177], ["C", 0.6667, 0.8333, 0.4177], ["C", 0.5, 1.0, 0.4177], ["C", 0.6667, 0.3333, 0.4177], ["C", 0.8333, 0.6667, 0.4177], ["C", 0.8333, 0.1667, 0.4177], ["Si", 1.0, 0.5, 0.3766], ["Si", 0.1667, 0.8333, 0.3766], ["Si", 0.0, 0.0, 0.3766], ["Si", 0.1667, 0.3333, 0.3766], ["Si", 0.3333, 0.6667, 0.3766], ["Si", 0.3333, 0.1667, 0.3766], ["Si", 0.5, 0.5, 0.3766], ["Si", 0.6667, 0.8333, 0.3766], ["Si", 0.5, 1.0, 0.3766], ["Si", 0.6667, 0.3333, 0.3766], ["Si", 0.8333, 0.6667, 0.3766], ["Si", 0.8333, 0.1667, 0.3766], ["C", 0.1667, 0.6667, 0.3629], ["C", 0.3333, 0.0, 0.3629], ["C", 0.1667, 0.1667, 0.3629], ["C", 0.3333, 0.5, 0.3629], ["C", 0.5, 0.8333, 0.3629], ["C", 0.5, 0.3333, 0.3629], ["C", 0.6667, 0.6667, 0.3629], ["C", 0.8333, 0.0, 0.3629], ["C", 0.6667, 0.1667, 0.3629], ["C", 0.8333, 0.5, 0.3629], ["C", 0.0, 0.8333, 0.3629], ["C", 0.0, 0.3333, 0.3629], ["H", 0.1667, 0.6667, 0.3396], ["H", 0.3333, 0.0, 0.3396], ["H", 0.1667, 0.1667, 0.3396], ["H", 0.3333, 0.5, 0.3396], ["H", 0.5, 0.8333, 0.3396], ["H", 0.5, 0.3333, 0.3396], ["H", 0.6667, 0.6667, 0.3396], ["H", 0.8333, 0.0, 0.3396], ["H", 0.6667, 0.1667, 0.3396], ["H", 0.8333, 0.5, 0.3396], ["H", 0.0, 0.8333, 0.3396], ["H", 0.0, 0.3333, 0.3396], ["Si", 0.9981, 0.4982, 0.0021], ["Si", 0.1623, 0.8304, 0.998], ["Si", 0.9971, 0.0022, 0.9993], ["Si", 0.1653, 0.3411, 0.999], ["Si", 0.338, 0.674, 0.9993], ["Si", 0.3312, 0.1671, 0.9987], ["Si", 0.5021, 0.502, 0.9996], ["Si", 0.6677, 0.8347, 0.0011], ["Si", 0.5011, 0.0037, 0.001], ["Si", 0.662, 0.3323, 0.0011], ["Si", 0.8324, 0.6664, 0.9994], ["Si", 0.8298, 0.1666, 0.0022], ["C", 0.1665, 0.667, 0.0131], ["C", 0.3296, 0.9985, 0.0124], ["C", 0.1654, 0.1713, 0.012], ["C", 0.3345, 0.5037, 0.0124], ["C", 0.5018, 0.8369, 0.0145], ["C", 0.4966, 0.3333, 0.0138], ["C", 0.6681, 0.6677, 0.0137], ["C", 0.8327, 0.001, 0.0145], ["C", 0.665, 0.1689, 0.015], ["C", 0.832, 0.5005, 0.0138], ["C", 0.9988, 0.8347, 0.0125], ["C", 0.9991, 0.3337, 0.0146], ["Si", 0.1671, 0.6672, 0.0545], ["Si", 0.3322, 0.9994, 0.0541], ["Si", 0.1666, 0.1679, 0.0539], ["Si", 0.3335, 0.5005, 0.0541], ["Si", 0.5002, 0.8339, 0.055], ["Si", 0.499, 0.3331, 0.0546], ["Si", 0.6672, 0.6668, 0.0547], ["Si", 0.8332, 0.9998, 0.0551], ["Si", 0.6661, 0.1669, 0.0554], ["Si", 0.833, 0.5003, 0.0549], ["Si", 0.9998, 0.8336, 0.0541], ["Si", 0.0003, 0.3334, 0.0553], ["C", 0.1667, 0.5, 0.0683], ["C", 0.3333, 0.8333, 0.0683], ["C", 0.1667, 1.0, 0.0683], ["C", 0.3333, 0.3333, 0.0683], ["C", 0.5, 0.6667, 0.0683], ["C", 0.5, 0.1667, 0.0683], ["C", 0.6667, 0.5, 0.0683], ["C", 0.8333, 0.8333, 0.0683], ["C", 0.6667, 1.0, 0.0683], ["C", 0.8333, 0.3333, 0.0683], ["C", 0.0, 0.6667, 0.0683], ["C", 0.0, 0.1667, 0.0683], ["Si", 0.1667, 0.5, 0.1094], ["Si", 0.3333, 0.8333, 0.1094], ["Si", 0.1667, 1.0, 0.1094], ["Si", 0.3333, 0.3333, 0.1094], ["Si", 0.5, 0.6667, 0.1094], ["Si", 0.5, 0.1667, 0.1094], ["Si", 0.6667, 0.5, 0.1094], ["Si", 0.8333, 0.8333, 0.1094], ["Si", 0.6667, 1.0, 0.1094], ["Si", 0.8333, 0.3333, 0.1094], ["Si", 0.0, 0.6667, 0.1094], ["Si", 0.0, 0.1667, 0.1094], ["C", 0.1667, 0.6667, 0.1231], ["C", 0.3333, 0.0, 0.1231], ["C", 0.1667, 0.1667, 0.1231], ["C", 0.3333, 0.5, 0.1231], ["C", 0.5, 0.8333, 0.1231], ["C", 0.5, 0.3333, 0.1231], ["C", 0.6667, 0.6667, 0.1231], ["C", 0.8333, 0.0, 0.1231], ["C", 0.6667, 0.1667, 0.1231], ["C", 0.8333, 0.5, 0.1231], ["C", 0.0, 0.8333, 0.1231], ["C", 0.0, 0.3333, 0.1231], ["Si", 0.1667, 0.6667, 0.1641], ["Si", 0.3333, 0.0, 0.1641], ["Si", 0.1667, 0.1667, 0.1641], ["Si", 0.3333, 0.5, 0.1641], ["Si", 0.5, 0.8333, 0.1641], ["Si", 0.5, 0.3333, 0.1641], ["Si", 0.6667, 0.6667, 0.1641], ["Si", 0.8333, 0.0, 0.1641], ["Si", 0.6667, 0.1667, 0.1641], ["Si", 0.8333, 0.5, 0.1641], ["Si", 0.0, 0.8333, 0.1641], ["Si", 0.0, 0.3333, 0.1641], ["C", 1.0, 0.5, 0.1777], ["C", 0.1667, 0.8333, 0.1777], ["C", 0.0, 0.0, 0.1777], ["C", 0.1667, 0.3333, 0.1777], ["C", 0.3333, 0.6667, 0.1777], ["C", 0.3333, 0.1667, 0.1777], ["C", 0.5, 0.5, 0.1777], ["C", 0.6667, 0.8333, 0.1777], ["C", 0.5, 1.0, 0.1777], ["C", 0.6667, 0.3333, 0.1777], ["C", 0.8333, 0.6667, 0.1777], ["C", 0.8333, 0.1667, 0.1777], ["Si", 1.0, 0.5, 0.2188], ["Si", 0.1667, 0.8333, 0.2188], ["Si", 0.0, 0.0, 0.2188], ["Si", 0.1667, 0.3333, 0.2188], ["Si", 0.3333, 0.6667, 0.2188], ["Si", 0.3333, 0.1667, 0.2188], ["Si", 0.5, 0.5, 0.2188], ["Si", 0.6667, 0.8333, 0.2188], ["Si", 0.5, 1.0, 0.2188], ["Si", 0.6667, 0.3333, 0.2188], ["Si", 0.8333, 0.6667, 0.2188], ["Si", 0.8333, 0.1667, 0.2188], ["C", 0.1667, 0.6667, 0.2325], ["C", 0.3333, 0.0, 0.2325], ["C", 0.1667, 0.1667, 0.2325], ["C", 0.3333, 0.5, 0.2325], ["C", 0.5, 0.8333, 0.2325], ["C", 0.5, 0.3333, 0.2325], ["C", 0.6667, 0.6667, 0.2325], ["C", 0.8333, 0.0, 0.2325], ["C", 0.6667, 0.1667, 0.2325], ["C", 0.8333, 0.5, 0.2325], ["C", 0.0, 0.8333, 0.2325], ["C", 0.0, 0.3333, 0.2325], ["H", 0.1667, 0.6667, 0.2558], ["H", 0.3333, 0.0, 0.2558], ["H", 0.1667, 0.1667, 0.2558], ["H", 0.3333, 0.5, 0.2558], ["H", 0.5, 0.8333, 0.2558], ["H", 0.5, 0.3333, 0.2558], ["H", 0.6667, 0.6667, 0.2558], ["H", 0.8333, 0.0, 0.2558], ["H", 0.6667, 0.1667, 0.2558], ["H", 0.8333, 0.5, 0.2558], ["H", 0.0, 0.8333, 0.2558], ["H", 0.0, 0.3333, 0.2558], ["O", 0.3438, 0.901, 0.6988], ["Si", 0.2794, 0.4797, 0.7519], ["O", 0.8479, 0.1795, 0.6299], ["Si", 0.4959, 0.682, 0.6442], ["O", 0.2345, 0.0432, 0.8867], ["Hf", 0.0382, 0.356, 0.6616], ["O", 0.2454, 0.6071, 0.8331], ["O", 0.4635, 0.9497, 0.7492], ["O", 0.6604, 0.6771, 0.9044], ["O", 0.5811, 0.9768, 0.8046], ["O", 0.9347, 0.0419, 0.8396], ["O", 0.7099, 0.0321, 0.6817], ["Si", 0.3934, 0.0141, 0.727], ["O", 0.8462, 0.0645, 0.7916], ["O", 0.4991, 0.537, 0.6321], ["O", 0.9246, 0.0007, 0.8946], ["Si", 0.5519, 0.7059, 0.8841], ["Si", 0.52, 0.2881, 0.6963], ["O", 0.9795, 0.4906, 0.8025], ["O", 0.7316, 0.5525, 0.7907], ["O", 0.357, 0.6988, 0.9643], ["O", 0.962, 0.6812, 0.6815], ["O", 0.984, 0.0058, 0.9642], ["O", 0.076, 0.0289, 0.7915], ["O", 0.203, 0.3087, 0.7438], ["O", 0.1975, 0.8036, 0.7867], ["O", 0.2885, 0.2584, 0.8503], ["O", 0.5151, 0.1872, 0.7238], ["Hf", 0.294, 0.4387, 0.8296], ["O", 0.1454, 0.3861, 0.8691], ["O", 0.8428, 0.3305, 0.6764], ["O", 0.747, 0.6524, 0.8452], ["O", 0.6383, 0.7368, 0.8043], ["O", 0.4963, 0.4559, 0.8216], ["Hf", 0.7739, 0.396, 0.7976], ["O", 0.8358, 0.6662, 0.6321], ["O", 0.1534, 0.2052, 0.9164], ["O", 0.1517, 0.3652, 0.9629], ["O", 0.6668, 0.8352, 0.9654], ["O", 0.1107, 0.2804, 0.8111], ["Hf", 0.3309, 0.6782, 0.7059], ["O", 0.3118, 0.0139, 0.8338], ["O", 0.6436, 0.8198, 0.6304], ["O", 0.7331, 0.2564, 0.7668], ["O", 0.132, 0.5632, 0.919], ["O", 0.9946, 0.4909, 0.6327], ["Si", 0.8367, 0.0332, 0.7008], ["O", 0.4824, 0.7074, 0.6778], ["Hf", 0.7046, 0.9215, 0.8234], ["Si", 0.6565, 0.6013, 0.8151], ["Hf", 0.9914, 0.6532, 0.9359], ["O", 0.5164, 0.0124, 0.9653], ["O", 0.4438, 0.7436, 0.9036], ["Si", 0.2077, 0.9209, 0.8619], ["O", 0.3273, 0.1622, 0.9637], ["O", 0.5198, 0.1464, 0.9152], ["O", 0.0444, 0.8613, 0.8507], ["Hf", 0.5288, 0.8618, 0.9419], ["O", 0.9954, 0.4888, 0.9654], ["O", 0.1574, 0.3374, 0.6309], ["O", 0.3662, 0.2868, 0.6971], ["O", 0.8587, 0.8977, 0.6928], ["Hf", 0.2426, 0.003, 0.787], ["O", 0.7967, 0.4518, 0.9214], ["O", 0.4781, 0.3752, 0.9102], ["O", 0.8271, 0.1705, 0.9671], ["O", 0.1566, 0.0057, 0.6816], ["O", 0.5085, 0.1714, 0.6716], ["Hf", 0.348, 0.1758, 0.9212], ["O", 0.8317, 0.6495, 0.9632], ["Hf", 0.8259, 0.5048, 0.6621], ["O", 0.9844, 0.9815, 0.6304], ["O", 0.7955, 0.0357, 0.7341], ["Hf", 0.8685, 0.8089, 0.8737], ["Hf", 0.6732, 0.0563, 0.7648], ["O", 0.4215, 0.5781, 0.8658], ["Hf", 0.4555, 0.2399, 0.8316], ["O", 0.2521, 0.029, 0.7401], ["Hf", 0.2455, 0.612, 0.8782], ["Hf", 0.6455, 0.5145, 0.9323], ["Hf", 0.3128, 0.0009, 0.6571], ["Hf", 0.9619, 0.8506, 0.6637], ["O", 0.6622, 0.3037, 0.833], ["O", 0.6574, 0.4411, 0.6896], ["O", 0.7073, 0.03, 0.9219], ["Si", 0.0686, 0.4236, 0.9417], ["O", 0.687, 0.3378, 0.6307], ["O", 0.1853, 0.5666, 0.7477], ["O", 0.0071, 0.1784, 0.6931], ["O", 0.9463, 0.7425, 0.9049], ["O", 0.4932, 0.0017, 0.6308], ["O", 0.1652, 0.8423, 0.6317], ["Hf", 0.6788, 0.1521, 0.6546], ["Hf", 0.9226, 0.0898, 0.933], ["O", 0.9466, 0.2924, 0.9221], ["O", 0.3517, 0.675, 0.6295], ["Hf", 0.1809, 0.1624, 0.7141], ["O", 0.4198, 0.1953, 0.7911], ["O", 0.3141, 0.5162, 0.7866], ["Si", 0.0023, 0.1121, 0.8069], ["O", 0.6535, 0.3262, 0.9658], ["O", 0.3231, 0.15, 0.6305], ["O", 0.2321, 0.7915, 0.874], ["O", 0.4107, 0.5809, 0.7302], ["Hf", 0.1761, 0.6157, 0.7918], ["O", 0.6644, 0.8433, 0.8648], ["Hf", 0.1086, 0.1813, 0.8749], ["O", 0.1751, 0.5193, 0.6853], ["O", 0.5204, 0.5083, 0.9646], ["O", 0.138, 0.8047, 0.9627], ["Hf", 0.7085, 0.2282, 0.934]]}, "structure_after_r2scan": {"lattice_angstrom": [[9.228, 5.328, 0.0], [-9.228, 5.328, 0.0], [0.0, 0.0, 46.027]], "sites_fractional": [["Si", 1.0, 0.4983, 0.5965], ["Si", 0.1647, 0.8336, 0.5955], ["Si", 0.9984, 0.998, 0.5957], ["Si", 0.1665, 0.3333, 0.5954], ["Si", 0.3335, 0.6671, 0.5941], ["Si", 0.3314, 0.1655, 0.5956], ["Si", 0.4995, 0.5046, 0.5963], ["Si", 0.6657, 0.8335, 0.5945], ["Si", 0.4981, 0.9983, 0.5942], ["Si", 0.6694, 0.3348, 0.5954], ["Si", 0.8334, 0.667, 0.5957], ["Si", 0.8383, 0.1688, 0.594], ["C", 0.1656, 0.6665, 0.5828], ["C", 0.3322, 0.9992, 0.5814], ["C", 0.1657, 0.1662, 0.5822], ["C", 0.3328, 0.4996, 0.5814], ["C", 0.4998, 0.8341, 0.5807], ["C", 0.5004, 0.3357, 0.5836], ["C", 0.6677, 0.6673, 0.5818], ["C", 0.8329, 0.9996, 0.5818], ["C", 0.6671, 0.1663, 0.5819], ["C", 0.835, 0.5012, 0.5821], ["C", 0.9992, 0.8322, 0.5817], ["C", 0.0018, 0.3354, 0.5812], ["Si", 0.1661, 0.6664, 0.5411], ["Si", 0.3328, 0.9995, 0.5406], ["Si", 0.1663, 0.1664, 0.541], ["Si", 0.3332, 0.4995, 0.5407], ["Si", 0.5, 0.8336, 0.5402], ["Si", 0.5, 0.3342, 0.5414], ["Si", 0.6669, 0.6665, 0.5408], ["Si", 0.8331, 0.9996, 0.5407], ["Si", 0.6667, 0.1665, 0.5407], ["Si", 0.8339, 0.5004, 0.541], ["Si", 0.9998, 0.8329, 0.5408], ["Si", 0.0005, 0.3341, 0.5406], ["C", 0.1667, 0.5, 0.5271], ["C", 0.3333, 0.8333, 0.5271], ["C", 0.1667, 1.0, 0.5271], ["C", 0.3333, 0.3333, 0.5271], ["C", 0.5, 0.6667, 0.5271], ["C", 0.5, 0.1667, 0.5271], ["C", 0.6667, 0.5, 0.5271], ["C", 0.8333, 0.8333, 0.5271], ["C", 0.6667, 1.0, 0.5271], ["C", 0.8333, 0.3333, 0.5271], ["C", 0.0, 0.6667, 0.5271], ["C", 0.0, 0.1667, 0.5271], ["Si", 0.1667, 0.5, 0.486], ["Si", 0.3333, 0.8333, 0.486], ["Si", 0.1667, 1.0, 0.486], ["Si", 0.3333, 0.3333, 0.486], ["Si", 0.5, 0.6667, 0.486], ["Si", 0.5, 0.1667, 0.486], ["Si", 0.6667, 0.5, 0.486], ["Si", 0.8333, 0.8333, 0.486], ["Si", 0.6667, 1.0, 0.486], ["Si", 0.8333, 0.3333, 0.486], ["Si", 0.0, 0.6667, 0.486], ["Si", 0.0, 0.1667, 0.486], ["C", 0.1667, 0.6667, 0.4723], ["C", 0.3333, 0.0, 0.4723], ["C", 0.1667, 0.1667, 0.4723], ["C", 0.3333, 0.5, 0.4723], ["C", 0.5, 0.8333, 0.4723], ["C", 0.5, 0.3333, 0.4723], ["C", 0.6667, 0.6667, 0.4723], ["C", 0.8333, 0.0, 0.4723], ["C", 0.6667, 0.1667, 0.4723], ["C", 0.8333, 0.5, 0.4723], ["C", 0.0, 0.8333, 0.4723], ["C", 0.0, 0.3333, 0.4723], ["Si", 0.1667, 0.6667, 0.4313], ["Si", 0.3333, 0.0, 0.4313], ["Si", 0.1667, 0.1667, 0.4313], ["Si", 0.3333, 0.5, 0.4313], ["Si", 0.5, 0.8333, 0.4313], ["Si", 0.5, 0.3333, 0.4313], ["Si", 0.6667, 0.6667, 0.4313], ["Si", 0.8333, 0.0, 0.4313], ["Si", 0.6667, 0.1667, 0.4313], ["Si", 0.8333, 0.5, 0.4313], ["Si", 0.0, 0.8333, 0.4313], ["Si", 0.0, 0.3333, 0.4313], ["C", 1.0, 0.5, 0.4177], ["C", 0.1667, 0.8333, 0.4177], ["C", 0.0, 0.0, 0.4177], ["C", 0.1667, 0.3333, 0.4177], ["C", 0.3333, 0.6667, 0.4177], ["C", 0.3333, 0.1667, 0.4177], ["C", 0.5, 0.5, 0.4177], ["C", 0.6667, 0.8333, 0.4177], ["C", 0.5, 1.0, 0.4177], ["C", 0.6667, 0.3333, 0.4177], ["C", 0.8333, 0.6667, 0.4177], ["C", 0.8333, 0.1667, 0.4177], ["Si", 1.0, 0.5, 0.3766], ["Si", 0.1667, 0.8333, 0.3766], ["Si", 0.0, 0.0, 0.3766], ["Si", 0.1667, 0.3333, 0.3766], ["Si", 0.3333, 0.6667, 0.3766], ["Si", 0.3333, 0.1667, 0.3766], ["Si", 0.5, 0.5, 0.3766], ["Si", 0.6667, 0.8333, 0.3766], ["Si", 0.5, 1.0, 0.3766], ["Si", 0.6667, 0.3333, 0.3766], ["Si", 0.8333, 0.6667, 0.3766], ["Si", 0.8333, 0.1667, 0.3766], ["C", 0.1667, 0.6667, 0.3629], ["C", 0.3333, 0.0, 0.3629], ["C", 0.1667, 0.1667, 0.3629], ["C", 0.3333, 0.5, 0.3629], ["C", 0.5, 0.8333, 0.3629], ["C", 0.5, 0.3333, 0.3629], ["C", 0.6667, 0.6667, 0.3629], ["C", 0.8333, 0.0, 0.3629], ["C", 0.6667, 0.1667, 0.3629], ["C", 0.8333, 0.5, 0.3629], ["C", 0.0, 0.8333, 0.3629], ["C", 0.0, 0.3333, 0.3629], ["H", 0.1667, 0.6667, 0.3396], ["H", 0.3333, 0.0, 0.3396], ["H", 0.1667, 0.1667, 0.3396], ["H", 0.3333, 0.5, 0.3396], ["H", 0.5, 0.8333, 0.3396], ["H", 0.5, 0.3333, 0.3396], ["H", 0.6667, 0.6667, 0.3396], ["H", 0.8333, 0.0, 0.3396], ["H", 0.6667, 0.1667, 0.3396], ["H", 0.8333, 0.5, 0.3396], ["H", 0.0, 0.8333, 0.3396], ["H", 0.0, 0.3333, 0.3396], ["Si", 0.9988, 0.4954, 0.0022], ["Si", 0.1626, 0.8281, 0.9982], ["Si", 0.9972, 1.0, 0.9995], ["Si", 0.166, 0.338, 0.9993], ["Si", 0.3379, 0.6717, 0.9993], ["Si", 0.3314, 0.1648, 0.9991], ["Si", 0.5018, 0.4997, 0.9997], ["Si", 0.6679, 0.8326, 0.001], ["Si", 0.502, 0.0018, 0.001], ["Si", 0.662, 0.3302, 0.001], ["Si", 0.8329, 0.6641, 0.9994], ["Si", 0.8304, 0.1644, 0.0021], ["C", 0.1665, 0.6648, 0.0131], ["C", 0.3304, 0.9965, 0.0124], ["C", 0.1657, 0.1689, 0.0121], ["C", 0.3346, 0.5017, 0.0124], ["C", 0.502, 0.835, 0.0144], ["C", 0.4968, 0.3314, 0.0139], ["C", 0.6683, 0.6659, 0.0135], ["C", 0.8327, 0.9989, 0.0145], ["C", 0.6657, 0.1673, 0.0149], ["C", 0.8325, 0.4981, 0.0136], ["C", 0.9991, 0.8328, 0.0125], ["C", 0.9995, 0.3313, 0.0146], ["Si", 0.1671, 0.6668, 0.0544], ["Si", 0.3323, 0.9989, 0.0541], ["Si", 0.1665, 0.1675, 0.054], ["Si", 0.3335, 0.5002, 0.0541], ["Si", 0.5003, 0.8336, 0.0549], ["Si", 0.499, 0.3327, 0.0546], ["Si", 0.6673, 0.6666, 0.0546], ["Si", 0.8331, 0.9995, 0.055], ["Si", 0.6662, 0.1666, 0.0553], ["Si", 0.833, 0.4998, 0.0548], ["Si", 0.9997, 0.8332, 0.0541], ["Si", 0.0003, 0.3329, 0.0552], ["C", 0.1667, 0.5, 0.0683], ["C", 0.3333, 0.8333, 0.0683], ["C", 0.1667, 1.0, 0.0683], ["C", 0.3333, 0.3333, 0.0683], ["C", 0.5, 0.6667, 0.0683], ["C", 0.5, 0.1667, 0.0683], ["C", 0.6667, 0.5, 0.0683], ["C", 0.8333, 0.8333, 0.0683], ["C", 0.6667, 1.0, 0.0683], ["C", 0.8333, 0.3333, 0.0683], ["C", 0.0, 0.6667, 0.0683], ["C", 0.0, 0.1667, 0.0683], ["Si", 0.1667, 0.5, 0.1094], ["Si", 0.3333, 0.8333, 0.1094], ["Si", 0.1667, 1.0, 0.1094], ["Si", 0.3333, 0.3333, 0.1094], ["Si", 0.5, 0.6667, 0.1094], ["Si", 0.5, 0.1667, 0.1094], ["Si", 0.6667, 0.5, 0.1094], ["Si", 0.8333, 0.8333, 0.1094], ["Si", 0.6667, 1.0, 0.1094], ["Si", 0.8333, 0.3333, 0.1094], ["Si", 0.0, 0.6667, 0.1094], ["Si", 0.0, 0.1667, 0.1094], ["C", 0.1667, 0.6667, 0.1231], ["C", 0.3333, 0.0, 0.1231], ["C", 0.1667, 0.1667, 0.1231], ["C", 0.3333, 0.5, 0.1231], ["C", 0.5, 0.8333, 0.1231], ["C", 0.5, 0.3333, 0.1231], ["C", 0.6667, 0.6667, 0.1231], ["C", 0.8333, 0.0, 0.1231], ["C", 0.6667, 0.1667, 0.1231], ["C", 0.8333, 0.5, 0.1231], ["C", 0.0, 0.8333, 0.1231], ["C", 0.0, 0.3333, 0.1231], ["Si", 0.1667, 0.6667, 0.1641], ["Si", 0.3333, 0.0, 0.1641], ["Si", 0.1667, 0.1667, 0.1641], ["Si", 0.3333, 0.5, 0.1641], ["Si", 0.5, 0.8333, 0.1641], ["Si", 0.5, 0.3333, 0.1641], ["Si", 0.6667, 0.6667, 0.1641], ["Si", 0.8333, 0.0, 0.1641], ["Si", 0.6667, 0.1667, 0.1641], ["Si", 0.8333, 0.5, 0.1641], ["Si", 0.0, 0.8333, 0.1641], ["Si", 0.0, 0.3333, 0.1641], ["C", 1.0, 0.5, 0.1777], ["C", 0.1667, 0.8333, 0.1777], ["C", 0.0, 0.0, 0.1777], ["C", 0.1667, 0.3333, 0.1777], ["C", 0.3333, 0.6667, 0.1777], ["C", 0.3333, 0.1667, 0.1777], ["C", 0.5, 0.5, 0.1777], ["C", 0.6667, 0.8333, 0.1777], ["C", 0.5, 1.0, 0.1777], ["C", 0.6667, 0.3333, 0.1777], ["C", 0.8333, 0.6667, 0.1777], ["C", 0.8333, 0.1667, 0.1777], ["Si", 1.0, 0.5, 0.2188], ["Si", 0.1667, 0.8333, 0.2188], ["Si", 0.0, 0.0, 0.2188], ["Si", 0.1667, 0.3333, 0.2188], ["Si", 0.3333, 0.6667, 0.2188], ["Si", 0.3333, 0.1667, 0.2188], ["Si", 0.5, 0.5, 0.2188], ["Si", 0.6667, 0.8333, 0.2188], ["Si", 0.5, 1.0, 0.2188], ["Si", 0.6667, 0.3333, 0.2188], ["Si", 0.8333, 0.6667, 0.2188], ["Si", 0.8333, 0.1667, 0.2188], ["C", 0.1667, 0.6667, 0.2325], ["C", 0.3333, 0.0, 0.2325], ["C", 0.1667, 0.1667, 0.2325], ["C", 0.3333, 0.5, 0.2325], ["C", 0.5, 0.8333, 0.2325], ["C", 0.5, 0.3333, 0.2325], ["C", 0.6667, 0.6667, 0.2325], ["C", 0.8333, 0.0, 0.2325], ["C", 0.6667, 0.1667, 0.2325], ["C", 0.8333, 0.5, 0.2325], ["C", 0.0, 0.8333, 0.2325], ["C", 0.0, 0.3333, 0.2325], ["H", 0.1667, 0.6667, 0.2558], ["H", 0.3333, 0.0, 0.2558], ["H", 0.1667, 0.1667, 0.2558], ["H", 0.3333, 0.5, 0.2558], ["H", 0.5, 0.8333, 0.2558], ["H", 0.5, 0.3333, 0.2558], ["H", 0.6667, 0.6667, 0.2558], ["H", 0.8333, 0.0, 0.2558], ["H", 0.6667, 0.1667, 0.2558], ["H", 0.8333, 0.5, 0.2558], ["H", 0.0, 0.8333, 0.2558], ["H", 0.0, 0.3333, 0.2558], ["O", 0.3512, 0.899, 0.6991], ["Si", 0.286, 0.4761, 0.7518], ["O", 0.8489, 0.1778, 0.6297], ["Si", 0.497, 0.6801, 0.6439], ["O", 0.2386, 0.0365, 0.8865], ["Hf", 0.0401, 0.3527, 0.6612], ["O", 0.248, 0.5974, 0.8331], ["O", 0.4689, 0.9488, 0.7499], ["O", 0.6617, 0.665, 0.9048], ["O", 0.59, 0.9686, 0.805], ["O", 0.9429, 0.0449, 0.8394], ["O", 0.716, 0.0308, 0.6813], ["Si", 0.4005, 0.0123, 0.7271], ["O", 0.8528, 0.0505, 0.7906], ["O", 0.4999, 0.5354, 0.6319], ["O", 0.9257, 0.9897, 0.8945], ["Si", 0.5549, 0.6961, 0.8845], ["Si", 0.5242, 0.2862, 0.6966], ["O", 0.9823, 0.4828, 0.8029], ["O", 0.7339, 0.54, 0.7909], ["O", 0.3572, 0.6964, 0.9643], ["O", 0.9675, 0.6785, 0.6811], ["O", 0.9843, 0.0016, 0.9643], ["O", 0.0882, 0.0267, 0.7923], ["O", 0.2105, 0.3052, 0.7435], ["O", 0.2037, 0.7963, 0.7872], ["O", 0.2856, 0.2449, 0.8484], ["O", 0.5213, 0.1854, 0.7238], ["Hf", 0.2979, 0.4303, 0.8291], ["O", 0.1502, 0.3771, 0.8687], ["O", 0.8457, 0.329, 0.6762], ["O", 0.7529, 0.6376, 0.8458], ["O", 0.6481, 0.7289, 0.8051], ["O", 0.5014, 0.4468, 0.8223], ["Hf", 0.7769, 0.3851, 0.7981], ["O", 0.8375, 0.6647, 0.632], ["O", 0.1531, 0.1943, 0.9163], ["O", 0.1533, 0.359, 0.963], ["O", 0.6667, 0.8327, 0.9652], ["O", 0.1143, 0.2792, 0.8091], ["Hf", 0.3337, 0.6739, 0.7055], ["O", 0.316, 0.0045, 0.8341], ["O", 0.6437, 0.8185, 0.6302], ["O", 0.7395, 0.246, 0.7673], ["O", 0.1353, 0.555, 0.919], ["O", 0.9958, 0.4891, 0.6326], ["Si", 0.842, 0.0288, 0.7001], ["O", 0.485, 0.704, 0.6777], ["Hf", 0.7142, 0.9149, 0.8237], ["Si", 0.6627, 0.5913, 0.8157], ["Hf", 0.9933, 0.6463, 0.9367], ["O", 0.5206, 0.0104, 0.9653], ["O", 0.4477, 0.7364, 0.9034], ["Si", 0.2098, 0.9126, 0.8619], ["O", 0.3277, 0.1583, 0.964], ["O", 0.5184, 0.136, 0.9156], ["O", 0.0463, 0.8564, 0.8511], ["Hf", 0.528, 0.8573, 0.9418], ["O", 0.9962, 0.4816, 0.9653], ["O", 0.1592, 0.3364, 0.6307], ["O", 0.3698, 0.2837, 0.6977], ["O", 0.8631, 0.893, 0.6919], ["Hf", 0.2512, 0.9965, 0.7871], ["O", 0.7979, 0.4432, 0.9216], ["O", 0.4766, 0.3649, 0.911], ["O", 0.8275, 0.1663, 0.9669], ["O", 0.1628, 0.0035, 0.6815], ["O", 0.5118, 0.1698, 0.6718], ["Hf", 0.3471, 0.1661, 0.9218], ["O", 0.8326, 0.6446, 0.9632], ["Hf", 0.8283, 0.5032, 0.6618], ["O", 0.9863, 0.9813, 0.6305], ["O", 0.7991, 0.0273, 0.7335], ["Hf", 0.8697, 0.796, 0.8746], ["Hf", 0.6801, 0.0472, 0.7649], ["O", 0.4251, 0.5694, 0.8659], ["Hf", 0.4602, 0.2306, 0.8322], ["O", 0.2585, 0.0259, 0.7401], ["Hf", 0.2484, 0.6024, 0.878], ["Hf", 0.6445, 0.5019, 0.9334], ["Hf", 0.3186, 0.0005, 0.6564], ["Hf", 0.9692, 0.8483, 0.6628], ["O", 0.6669, 0.2938, 0.8336], ["O", 0.6616, 0.4392, 0.6899], ["O", 0.708, 0.024, 0.9214], ["Si", 0.0706, 0.4165, 0.9417], ["O", 0.6884, 0.3362, 0.6308], ["O", 0.1874, 0.558, 0.7479], ["O", 0.0111, 0.1743, 0.6929], ["O", 0.9515, 0.7329, 0.9049], ["O", 0.4958, 0.0012, 0.6306], ["O", 0.1653, 0.8425, 0.6317], ["Hf", 0.6823, 0.1512, 0.6547], ["Hf", 0.9228, 0.0824, 0.9328], ["O", 0.9493, 0.2851, 0.922], ["O", 0.353, 0.6741, 0.6295], ["Hf", 0.1848, 0.1562, 0.7141], ["O", 0.4297, 0.1882, 0.7918], ["O", 0.3238, 0.5141, 0.7865], ["Si", 0.01, 0.109, 0.8064], ["O", 0.6523, 0.3232, 0.9655], ["O", 0.3261, 0.1498, 0.6306], ["O", 0.2334, 0.7822, 0.8737], ["O", 0.4158, 0.5795, 0.73], ["Hf", 0.1791, 0.607, 0.7919], ["O", 0.6698, 0.8308, 0.8647], ["Hf", 0.1105, 0.1706, 0.8746], ["O", 0.1788, 0.5151, 0.685], ["O", 0.5194, 0.5043, 0.9647], ["O", 0.1395, 0.8012, 0.9628], ["Hf", 0.7086, 0.2203, 0.9344]]}, "definitions": "The barrier for holes is the channel's valence edge less the insulator's, and that for electrons is the insulator's conduction edge less the channel's. By our own rule, the glass's valence edge passes over one filled level for every 20 anions, which in oxides usually puts it 0.2 to 0.7 eV under the highest, and with nitrogen can put it further. Its conduction edge passes over up to as many empty levels that are spread over fewer than ten atoms.", "run_times": ["r²SCAN and HSE06 on the channel's crystal (8 atoms): 8 s on 16 vCPUs (Intel Xeon).", "melt, quench and vibrations of the glass with PET-MAD, 6 runs (102 atoms): 1,969 to 2,621 s each on 4 vCPUs (AMD EPYC).", "r²SCAN relaxation of the glass in the DFT code, 6 runs (102 atoms): 174 to 953 s each on 16 vCPUs (AMD EPYC, Intel Xeon).", "levels of the glass in the DFT code, once with HSE06 and twice with dielectric-dependent PBE0, 6 runs (102 atoms): 341 to 704 s each on 16 vCPUs (AMD EPYC, Intel Xeon).", "melt and quench of the insulator on the channel with PET-MAD, 10 runs (279 atoms): 894 to 1,581 s each on 16 vCPUs (AMD EPYC, Intel Xeon).", "r²SCAN relaxation of the stack in the DFT code, 10 runs (375 atoms): 176 to 565 s each on 16 vCPUs (AMD EPYC, Intel Xeon)."]}